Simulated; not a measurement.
{"formula": "CaMnRhGe2", "space_group": "I-4m2", "property": "Bader charges", "method": {"name": "r²SCAN, with Bader's analysis of the density", "program": "our DFT code", "known_error": "In our tests on over 100 crystals, our DFT code's and VASP's mean charges of an element differed by 0.01 e in the median, and by about 0.3 e at most, in perchlorates, where our DFT code's match a calculation with all the electrons."}, "notes": ["A Bader charge is not an oxidation state: in a salt it's usually smaller, and in an alloy it also counts how the atoms share the space.", "Our own script averages the atoms' charges, and gives any maximum of the density on a bond between two like atoms of a non-metal or metalloid to those atoms.", "Electrons between the atoms, as in an electride, count as an atom's unless the density has a maximum there.", "The remaining notes are on the crystal's structure and ground state.", "r²SCAN can give a metal moments that are too large, or that the real one lacks, and can choose the wrong order."], "caution": "The crystal's structure or ground state is in some doubt; see the notes after the results.", "values": {"mean_charges_e": {"Ca": 1.4, "Mn": 0.59, "Rh": -0.8, "Ge": -0.6}, "mean_basin_volumes_Å3": {"Ca": 13.5, "Mn": 13.3, "Rh": 21.1, "Ge": 21.1}}, "structure": {"cell": {"a": 4.07, "c": 10.859}, "sites": [["Ca", "2a", 0, 0, 0], ["Mn", "2c", 0, 0.5, 0.25], ["Rh", "2d", 0, 0.5, 0.75], ["Ge", "4e", 0, 0, 0.3816]], "relaxed_in": "r²SCAN", "starting_structure": "a calculated one, made by putting other elements into a structure from the Materials Project or the Crystallography Open Database and relaxing it with the learned potential PET-OMat"}, "ground_state": {"method": "r²SCAN", "program": "our DFT code", "energy_above_hull_meV_per_atom": 32, "magnetic_order": "antiferromagnetic"}, "notes_on_the_results": {"notes": ["The remaining notes are on the crystal's structure and ground state.", "In its magnetic order, a distortion shifts atoms by up to 0.01 Å, which is averaged out in the structure that is given."]}, "run_times": {"this_property": ["Our DFT code, r²SCAN single point with Bader charges (10 atoms, 576 k-points, spin-polarised): 56 s on 16 vCPUs (AMD EPYC)."]}}